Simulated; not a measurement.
{"material": "amorphous Si₆₀B₄₀ at 2.215 g/cm³", "family": "covalent amorphous films", "design": {"base": "B", "second": "Si", "second_percent": 60, "third": null, "third_percent": 0, "fourth": null, "fourth_percent": 0, "packing": 94}, "nominal_atomic_percent": {"B": 40.0, "Si": 60.0}, "method": "One cell of this glass, which learned potentials quenched from the melt and DFT then relaxed. One cell's values scatter about the glass's. Springs hindered gas molecules from forming while it was hot, and where there is Si they also hinder any O from bonding to C or H. The density is an input. So fast a quench leaves far more dangling bonds than a real film has, and the composition may really crystallise or unmix. VASP then calculated the cells in r²SCAN+rVV10 at one k-point, without spin. A cell counts as relaxed if no force is over 0.15 eV/Å. A learned potential proposes how the ions follow a strain or a field, and directions in which it slides are pinned. That can leave one cell's modulus a fifth too high. The moduli are Voigt's averages, an upper bound. Neighbours are counted within 0.4 Å of the sum of their covalent radii but not across four-membered rings, and their means are over the atoms other than hydrogen. The mean bond length averages each kind of bond's median, and leaves out bonds to hydrogen. The formation energy is from the elements' crystals and molecules, whose runs had their own cutoff and k-meshes, with no correction. The electrons' responses are plain r²SCAN's. The spectrum is of independent electrons on a finer mesh, with the empty bands raised by HSE06's shift. The index is at 633 nm, from ε∞ in a finite field, with that spectrum's dispersion. A defect's absorption can pull a cell's index below √ε∞.", "check_against_measurements": {"summary": "Against measurements on deposited films, at their measured densities, this method's mean error, and its root-mean-square error in a change, were: Young's modulus 15% high and 31% (9 cases, and 4 with no value); index 31% high and 76% (10 cases, and 7 with no value); dielectric constant κ 4% low and 23% (13 cases, and 1 with no value). Over amorphous materials of all sorts, they were 1% high and 2% for 50 bond lengths, and 1% high and 13% for 53 coordination numbers. The index did no better than predicting no change. No formation energy or thermal conductivity was compared.", "properties": {"Young's modulus": {"bar": "missed, with an error in a change of 31%, against a bar of 22% and 143% for predicting no change", "least_change_taken_as_resolved": "37%"}, "dielectric constant κ": {"bar": "missed, with an error in a change of 23%, against a bar of 15% and 40% for predicting no change", "least_change_taken_as_resolved": "27%"}, "mean bond length": {"bar": "missed, with an error in a change of 2.7% among films, against a bar of 2% and 22% for predicting no change", "least_change_taken_as_resolved": "4%"}, "mean coordination number": {"bar": "missed, with an error in a change of 13% (15% among films), against a bar of 10% and 69% for predicting no change", "least_change_taken_as_resolved": "17%"}}, "failed": {"refractive index": "an error in a change of 76%, against a bar of 3.5% and 18% for predicting no change"}}, "atoms_in_the_cell": {"B": 40, "Si": 60}, "density_g_per_cm3": 2.215, "youngs_modulus_gpa": 134.35, "mean_coordination": 4.58, "mean_bond_length_angstrom": 2.102, "formation_energy_ev_per_atom": 0.284, "pressure_gpa": -4.178, "bulk_modulus_gpa": 80.924, "shear_modulus_gpa": 54.913, "failures": [], "structure_from_the_learned_potential": {"cubic_cell_side_angstrom": 11.665, "positions_angstrom": {"B": [[1.729, 9.392, 4.935], [0.348, 10.109, 4.03], [1.928, 7.669, 4.41], [8.81, 10.91, 5.627], [6.837, 9.232, 7.159], [8.539, 7.621, 4.256], [5.671, 10.653, 7.069], [11.471, 9.921, 8.507], [7.148, 10.76, 8.039], [4.089, 10.264, 7.375], [7.837, 0.695, 5.693], [0.855, 11.335, 7.437], [0.799, 10.201, 2.293], [9.958, 1.568, 3.903], [8.691, 0.287, 4.15], [10.905, 0.216, 11.162], [11.171, 0.624, 6.578], [0.652, 7.394, 3.096], [11.384, 8.92, 2.928], [5.764, 9.54, 5.779], [2.444, 9.471, 2.128], [8.231, 7.228, 2.559], [2.983, 8.945, 3.74], [10.514, 6.542, 0.508], [9.847, 2.834, 5.171], [6.686, 0.472, 6.922], [2.036, 10.483, 3.555], [8.392, 1.946, 4.703], [8.608, 5.921, 3.621], [9.824, 0.969, 7.713], [10.55, 2.304, 6.706], [9.099, 6.301, 5.313], [11.075, 11.537, 8.149], [0.276, 8.36, 4.564], [11.254, 1.759, 5.177], [8.426, 0.041, 7.224], [0.997, 8.532, 1.711], [9.207, 7.414, 1.227], [8.468, 9.917, 7.081], [2.348, 7.725, 2.608]], "Si": [[10.779, 7.393, 5.975], [10.092, 4.783, 4.433], [4.01, 2.309, 1.589], [5.545, 10.947, 2.657], [1.165, 8.546, 9.211], [4.171, 5.013, 9.092], [1.373, 2.483, 4.443], [11.265, 5.759, 2.466], [2.783, 0.552, 4.452], [10.213, 5.509, 10.431], [9.498, 1.555, 0.113], [0.457, 3.241, 7.562], [0.75, 3.672, 2.378], [7.538, 0.305, 0.371], [6.666, 7.341, 7.921], [9.981, 8.79, 7.703], [8.905, 7.211, 9.182], [0.297, 8.018, 11.51], [5.295, 7.255, 0.274], [3.527, 8.992, 8.893], [6.241, 7.635, 2.51], [5.95, 2.118, 0.268], [6.029, 2.152, 7.852], [6.153, 5.527, 10.291], [2.634, 0.715, 0.566], [5.257, 5.674, 3.345], [9.368, 8.94, 2.655], [2.415, 10.724, 6.344], [7.476, 4.001, 8.512], [10.663, 1.492, 9.548], [7.189, 4.107, 0.254], [7.691, 9.17, 5.264], [6.486, 10.929, 10.039], [0.805, 6.713, 7.659], [9.391, 8.342, 11.179], [4.181, 6.987, 7.807], [10.68, 11.375, 4.815], [7.653, 5.617, 6.637], [8.948, 3.525, 10.389], [2.678, 4.215, 1.067], [2.498, 6.414, 6.026], [5.845, 4.624, 5.427], [3.846, 10.408, 0.985], [0.405, 0.189, 1.162], [4.423, 3.701, 7.09], [7.952, 10.919, 2.511], [2.253, 3.968, 6.107], [4.977, 9.121, 4.007], [1.211, 1.291, 8.617], [10.795, 1.966, 2.083], [7.231, 4.611, 2.604], [6.713, 2.83, 4.117], [4.864, 9.32, 10.829], [3.573, 6.297, 1.764], [5.197, 1.307, 9.849], [4.856, 1.376, 3.569], [2.872, 1.703, 10.155], [10.85, 10.072, 10.451], [0.482, 4.921, 9.174], [2.417, 4.072, 10.366]]}}, "structure_relaxed_by_dft": {"cubic_cell_side_angstrom": 11.665, "positions_angstrom": {"B": [[1.763, 9.402, 4.95], [0.372, 10.121, 4.047], [1.941, 7.667, 4.417], [8.828, 10.888, 5.629], [6.845, 9.251, 7.122], [8.658, 7.568, 4.25], [5.624, 10.595, 7.04], [11.505, 9.929, 8.479], [7.116, 10.748, 8.046], [4.035, 10.308, 7.456], [7.816, 0.632, 5.666], [0.828, 11.339, 7.468], [0.81, 10.222, 2.309], [9.912, 1.531, 3.911], [8.681, 0.26, 4.121], [10.891, 0.228, 11.154], [11.133, 0.636, 6.587], [0.627, 7.401, 3.103], [11.4, 8.934, 2.942], [5.906, 9.568, 5.668], [2.455, 9.47, 2.125], [8.326, 7.215, 2.562], [3.004, 8.945, 3.744], [10.478, 6.611, 0.407], [9.785, 2.736, 5.214], [6.662, 0.47, 6.965], [2.064, 10.497, 3.552], [8.342, 1.91, 4.688], [8.992, 5.863, 3.405], [9.77, 0.939, 7.73], [10.529, 2.288, 6.725], [9.235, 6.24, 5.28], [11.005, 11.473, 8.072], [0.312, 8.374, 4.584], [11.231, 1.723, 5.184], [8.382, 0.028, 7.225], [0.999, 8.549, 1.708], [9.237, 7.522, 1.175], [8.479, 9.933, 7.109], [2.356, 7.72, 2.611]], "Si": [[10.831, 7.424, 5.992], [10.098, 4.621, 4.527], [3.941, 2.331, 1.608], [5.57, 10.945, 2.623], [1.169, 8.526, 9.194], [4.131, 4.998, 9.158], [1.354, 2.465, 4.461], [11.053, 5.885, 2.411], [2.799, 0.564, 4.458], [10.152, 5.554, 10.374], [9.501, 1.58, 0.164], [0.404, 3.26, 7.597], [0.604, 3.768, 2.496], [7.533, 0.298, 0.35], [6.683, 7.336, 7.86], [10.019, 8.795, 7.667], [8.876, 7.306, 9.16], [0.276, 8.093, 11.481], [5.331, 7.208, 0.274], [3.509, 8.987, 8.92], [6.317, 7.592, 2.471], [5.896, 2.078, 0.306], [6.002, 2.178, 7.866], [6.15, 5.417, 10.327], [2.612, 0.712, 0.562], [5.337, 5.587, 3.311], [9.39, 8.954, 2.649], [2.404, 10.782, 6.38], [7.477, 4.056, 8.492], [10.569, 1.47, 9.564], [7.207, 4.0, 0.287], [7.843, 9.061, 5.332], [6.46, 10.939, 10.025], [0.831, 6.718, 7.664], [9.371, 8.5, 11.144], [4.197, 6.964, 7.861], [10.667, 11.371, 4.804], [7.723, 5.611, 6.599], [8.968, 3.54, 10.324], [2.579, 4.233, 1.143], [2.519, 6.403, 6.043], [5.859, 4.631, 5.462], [3.846, 10.405, 0.973], [0.356, 0.219, 1.194], [4.397, 3.716, 7.12], [7.96, 10.904, 2.467], [2.216, 3.95, 6.139], [5.012, 9.109, 3.98], [1.147, 1.327, 8.697], [10.773, 2.0, 2.126], [7.427, 4.596, 2.577], [6.672, 2.856, 4.117], [4.876, 9.317, 10.836], [3.598, 6.278, 1.769], [5.162, 1.325, 9.86], [4.853, 1.374, 3.537], [2.844, 1.729, 10.176], [10.878, 10.133, 10.392], [0.424, 4.95, 9.169], [2.334, 4.104, 10.414]]}}, "run_times": ["melt and quenches on learned NEPs in LAMMPS, and an anneal on PET-MAD-S 1.6, 6 runs (100 atoms): 2,601 to 4,621 s each on 4 vCPUs (AMD EPYC, Intel Xeon).", "r²SCAN+rVV10 relaxation in VASP, 6 runs (100 atoms): 230 to 536 s each on 16 vCPUs (AMD EPYC, Intel Xeon).", "r²SCAN response to a field in VASP, with no result, 2 runs: 40 to 58 s each on 16 vCPUs (AMD EPYC, Intel Xeon).", "r²SCAN+rVV10 elastic constants in VASP, 6 runs (100 atoms): 469 to 842 s each on 16 vCPUs (AMD EPYC, Intel Xeon).", "HSE06 levels in VASP, 4 runs (100 atoms): 47 to 92 s each on 16 vCPUs (AMD EPYC, Intel Xeon).", "r²SCAN optical spectrum in VASP, 4 runs (100 atoms): 346 to 475 s each on 16 vCPUs (AMD EPYC, Intel Xeon).", "r²SCAN response to a field in VASP, 2 runs (100 atoms): 712 to 1,673 s each on 16 vCPUs (AMD EPYC, Intel Xeon).", "r²SCAN+rVV10 force constants in VASP, 2 runs (100 atoms): 405 to 495 s each on 16 vCPUs (AMD EPYC, Intel Xeon)."]}